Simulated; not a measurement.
{"formula": "Fe3Pd12Ag", "space_group": "P4/mmm", "property": "magnetic ground state among collinear orders", "method": {"name": "r²SCAN", "program": "dft", "known_error": "On metals of V to Ni other than oxides and halides in our tests, it told rightly whether a magnet has a net moment or is an antiferromagnet in 82 of 96, made strong magnets' net moments 14% too large on average, and gave moments to 13 of 22 that have no magnetic order. Its competing phases and elements may have used any of our builds. Put on one zero, their energies agreed within 0.13 meV per atom in nine of ten, but about one magnetic run in fifty ended in another state."}, "notes": ["The moments are spins alone, and a site's is that within a sphere whose radius is about 0.4 of its atom's shortest bond.", "A label such as Fe1 counts that element's sites, in the structure's order.", "Moments that are too large can reverse the polarisation's sign, as they do in iron.", "r²SCAN puts the magnetic metals Cr, Fe and Co too low in energy beside many of their compounds, so one that has been made can seem unstable, most of all where that element is among its competing phases.", "In our tests r²SCAN made most magnetic metals' net moments too large, a few by over half. A weak moment can be several times too large, and even a large one may not be real."], "caution": "Some of these results are doubtful; see the notes after them.", "structure": {"cell": {"a": 3.885, "c": 15.534}, "sites": [["Fe", "1a", 0, 0, 0], ["Fe", "2g", 0, 0, 0.2494], ["Pd", "1c", 0.5, 0.5, 0], ["Pd", "1d", 0.5, 0.5, 0.5], ["Pd", "2h", 0.5, 0.5, 0.2453], ["Pd", "4i", 0, 0.5, 0.1228], ["Pd", "4i", 0, 0.5, 0.3671], ["Ag", "1b", 0, 0, 0.5]], "relaxed_in": "r²SCAN", "starting_structure": "a calculated one from the Alexandria database"}, "values": {"magnetic_order": "ferromagnetic", "kind_of_order_is_decided_in_this_method": true, "net_moment_μB_per_formula_unit": 14.03, "magnetisation_T": 0.7, "site_moments_μB": {"Fe1": 3.56, "Fe2": 3.55, "Pd1": 0.36, "Pd2": 0.22, "Pd3": 0.36, "Pd4": 0.36, "Pd5": 0.31}, "spin_polarisation_at_fermi_level_percent": -48, "list_of_orders": [{"order": "parallel spins", "energy_meV_per_magnetic_atom": 0}, {"order": "spins opposed in none of the Fe1–Fe2 pairs at 3.87 Å, none of the Fe1–Fe1 pairs at 3.88 Å and all of the Fe2–Fe2 pairs at 7.79 Å", "energy_meV_per_magnetic_atom": 16.3}, {"order": "spins opposed in all of the Fe1–Fe2 pairs at 3.87 Å, none of the Fe1–Fe1 pairs at 3.88 Å and none of the Fe2–Fe2 pairs at 7.79 Å", "energy_meV_per_magnetic_atom": 78}]}, "ground_state": {"method": "r²SCAN", "program": "dft", "energy_above_hull_meV_per_atom": 16}, "notes_on_the_results": {"notes": ["By their coarse meshes of k-points, the list's energies can be several meV off.", "The polarisation is averaged over about 0.1 eV, and is negative since it favours the minority spin.", "This is the lowest state found from 16 collinear starts. The list's distances and energies, per Fe, are from rougher runs with fewer k-points, on the structure relaxed from parallel spins. With the two compared states relaxed and with the full k-points, the best other state lies 16.4 meV per Fe higher. The list leaves out further states, from +91 up."]}}